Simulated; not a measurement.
{"formula": "Ba5In2P6", "space_group": "Pbam", "property": "electric field gradients and quadrupole couplings", "method": {"name": "r²SCAN+rVV10", "program": "dft", "known_error": "In our tests on 74 crystals, 83 quadrupole couplings of various elements lay typically 10% from the measured ones, and within 25% four times in five, though small ones can be far off."}, "notes": ["The gradients are for atoms at rest. Vzz is the tensor's principal value of largest size. A coupling is the size of eQVzz/h, for the isotope's tabulated quadrupole moment Q (Stone, IAEA, INDC(NDS)-0833, 2021). A site's number counts its element's sites in the structure's order.", "Spin–orbit coupling is left out, which can move the gradients at and beside In. In our tests it moved some heavy elements' by next to nothing, and Bi's in Bi₂Se₃ by over half."], "caution": "Some of these results are doubtful; see the notes after them.", "values": {"sites": {"Ba1": {"Vzz_1e21_V_per_m2": -3.94, "asymmetry": 0.63, "isotope": "137Ba", "quadrupole_coupling_size_MHz": 22.5, "highest_NQR_line_MHz": 12.0}, "Ba2": {"Vzz_1e21_V_per_m2": -6.9, "asymmetry": 0.05, "isotope": "137Ba", "quadrupole_coupling_size_MHz": 39.4, "highest_NQR_line_MHz": 19.7}, "Ba3": {"Vzz_1e21_V_per_m2": 8.47, "asymmetry": 0.31, "isotope": "137Ba", "quadrupole_coupling_size_MHz": 48.3, "highest_NQR_line_MHz": 24.5}, "In": {"Vzz_1e21_V_per_m2": 15.0, "asymmetry": 0.01, "Vzz_axis": "at 79° to its shortest bond (to P)", "isotope": "115In", "quadrupole_coupling_size_MHz": 280, "highest_NQR_line_MHz": 46.7}, "P1": {"Vzz_1e21_V_per_m2": -8.91, "asymmetry": 0.63}, "P2": {"Vzz_1e21_V_per_m2": 10.5, "asymmetry": 0.82}, "P3": {"Vzz_1e21_V_per_m2": 7.33, "asymmetry": 0.4}}}, "structure": {"cell": {"a": 12.493, "b": 14.143, "c": 4.399}, "sites": [["Ba", "2a", 0, 0, 0], ["Ba", "4g", 0.0818, 0.2588, 0], ["Ba", "4g", 0.1766, 0.5121, 0], ["In", "4h", 0.1773, 0.7132, 0.5], ["P", "4g", 0.1622, 0.8121, 0], ["P", "4h", 0.0088, 0.4208, 0.5], ["P", "4h", 0.158, 0.1041, 0.5]], "relaxed_in": "r²SCAN+rVV10", "starting_structure": "a guess, made by putting other elements into another crystal's structure, and relaxing or resizing it with learned potentials"}, "ground_state": {"method": "r²SCAN+rVV10", "program": "dft", "energy_above_hull_meV_per_atom": 17, "magnetic_order": "none"}, "notes_on_the_results": {"notes": ["Among the atoms of In, Vzz lies along 2 different directions.", "By Löwdin's projections, In's p orbital along the axis of Vzz holds 0.54 electrons, and the two across it 0.61 each on average. These counts move charge from anions to cations, so they compare only between sites with like neighbours, and to about 0.03 electron. In our tests an imbalance of under 0.2 electron followed the gradient poorly.", "Where the asymmetry is near 1, Vzz's sign and axis say little.", "The remaining notes are on the crystal's structure and ground state.", "In r²SCAN+rVV10, a gap as narrow as this crystal's is often half the real one, or less."]}, "run_times": {"this_property": ["r²SCAN+rVV10 single point with electric field gradients (26 atoms, 48 k-points): 24 s on 16 vCPUs (AMD EPYC).", "r²SCAN+rVV10 single point (26 atoms, 48 k-points): 31 s on 16 vCPUs (AMD EPYC).", "Together these used 15 vCPU-minutes."]}}